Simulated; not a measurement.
{"title": "Selective deposition: binding and first reactions of Mo(cht)(CO)₃ [tricarbonyl(cycloheptatriene)molybdenum] on bare Co(0001)", "notation": "A star marks what is bound to the surface. cht is cycloheptatriene and CO is carbonyl.", "series": [{"series": "Selective deposition: Mo(cht)(CO)₃ [tricarbonyl(cycloheptatriene)molybdenum] on each surface", "what_changes": "the surface"}, {"series": "Selective deposition: each precursor on bare Co(0001)", "what_changes": "the precursor"}], "method": {"slab": "The slab was cut from the bulk crystal, with 4 atomic layers. The lowest 2 are held at the bulk's places. For this record DFT relaxed all but the 32 held atoms of the slab's 64 (Co₆₄), in a periodic cell of 9.85 by 9.85 Å at 120° (0.84 nm²) that is 27.5 Å high.", "dft": "Plane-wave PAW DFT in our DFT code, with a cutoff of 540 eV (around which the plane waves fade out), a 3×3 mesh of k-points shifted from Γ by 0.5 and 0.5 of a step, Gaussian smearing of 0.2 eV and a dipole correction. Each gas is one molecule in a box, at the same cutoff. Structures were converged on r²SCAN+rVV10's own forces, to 0.03 eV/Å unless a doubt says otherwise, by our optimiser, in which a learned potential only chooses the next point. Each energy is then a single point with a search for lower electronic states, magnetic ones included. That search keeps the slab's magnetic order.", "search_for_poses": "Poses of the whole molecule were proposed by the learned potential PET-MAD-S 1.6.0, the learned potential PET-OMat-S 1.0.0 and another learned potential, from 320 starts and by brief heating. DFT relaxed 7 of the lowest. The bound state is the lowest that stayed whole, of those and of the reactions' own starts, and a lower one may exist.", "search_for_reactions": "The sorts of reaction were chosen by rule, from the molecule's groups and the face's sites. Each was searched with the potential PET-MAD (PET-MAD-S 1.6, learned from r²SCAN without spin), with D3(BJ) added, from many docked starts at a few sites of each kind and from the lowest poses, by climbing from half-made bonds and by driving them. DFT followed the likeliest paths of the likeliest sorts, going by their tops and by how firmly their products are held. A product is its own path's, and a lower one may lie at another site. A saddle has a negative curvature in DFT, and was followed down on both sides. No barrier was searched for between the gas, the bound state and a path's own start. A lower path, or another reaction altogether, may exist.", "warnings": "The optimiser's points go through the program's interface for dynamics, which can warn of a trajectory's energy whenever the search jumps to an unrelated structure. A real change of electronic state at a given structure shows against its single point, and is then listed as a doubt.", "states": "All of these are r²SCAN+rVV10's, unless a key names another method. An atom's number is its place in the cell, and a bonded neighbour is any atom within about 1.3 times the sum of the covalent radii, which at a saddle can be a mere contact. Energies count from the surface before the step, with any arriving gas far away. An imaginary wavenumber is from DFT's curvature along a direction that the optimiser's model gave, so its size is a lower limit. Atoms' moments are Hirshfeld's. Where a molecule has no bound empty level, its LUMO is a state of its box. A d band's centre is taken from 10 eV below the Fermi level to 5 eV above. The dipole is the whole cell's, and is positive where its positive end is on top. Lists of vibrations hold the other atoms still, and so can give a smaller imaginary one. Positions are those of the molecule and the atoms that hold it, with the vacuum along +z."}, "known_errors": ["This method's transition states missed our check against measurements: r²SCAN+rVV10 put 18 of 19, mostly of small molecules on silicon and metals, lower against the gas than experiments do, and was off by 0.38 eV on average (76% of their mean size, or 3.7 decades in a rate at 250 °C), and rev-vdW-DF2 by 0.30 eV (59%). A second check judged r²SCAN+rVV10's mean errors by pass marks that we fixed beforehand. Its measurements are mostly of small molecules, and its desorptions mostly of weakly bound ones, near 200 K. The 55 free-energy barriers to desorption from metals were 22% off, mostly too high, which passes, but is no better than guessing one value for all (rev-vdW-DF2 was 30% off, mostly too low, and misses). Without Au and Ag r²SCAN+rVV10's error is 32%, which would miss. The 31 on bare oxides and graphite were 18% off, which passes (rev-vdW-DF2 was 29% off, and misses). The 20 prefactors of desorption were 1.5 decades off, mostly too high, which only just passes, but is no better than guessing one value for all. The 16 free-energy barriers to a first reaction on metals were 26% off, mostly too low, which misses (rev-vdW-DF2 was 26% off, mostly too low, and misses). The 14 free-energy barriers to a layer's decomposition on metals were 51% off, mostly too high, which misses, and is no better than guessing one value for all (rev-vdW-DF2 was 50% off, and misses). The worst was four times too high, in a perfect layer that left its fragments no free site, and 3 more layers gave no value. The 10 chances that a precursor reacts at a collision were 4.2 decades off, too high in 8, which misses, and is no better than guessing one value for all (rev-vdW-DF2 was 4.0 decades off, too high in 8, and misses). About half of those references are our estimates from the dose that saturates a face, whereas the calculation is for its best site. The 12 chances that H₂ or CH₄ reacts at a collision with a metal were 1.6 decades off, too high in 12, which passes (rev-vdW-DF2 was 1.0 decades off, too high in 10, and passes). The 43 full layers' densities were 27% off, which misses. On metals the outcome was right for 42 of 43 molecules that react on heating, and 18 of 27 that leave whole, which misses. Another 5 of its slowest cases hadn't ended. No rate was checked for a precursor of Mo, Ru or Hf, on a native oxide, or for any precursor on a layer.", "In r²SCAN+rVV10, 39 bound states moved by 0.02 eV on average (1% of the binding), and by 0.2 eV at most. The tops of 34 fastest reactions moved by 0.11 eV (11% of the barrier): four were lower by 0.1 to 0.5 eV, and three were higher, the worst by 0.8 and 1.2 eV. Once a slower reaction's top fell by 0.5 eV, which made it the fastest. Both searches share their potentials and their rules for sites, so they can miss the same path.", "Four cases with cobalt's spin, three of them on its oxide, were repeated in VASP as r²SCAN+rVV10 single points. Of their 14 energies, 12 agree within 0.03 eV (by 1% of their mean size, on average). The other two are 0.4 and 1.1 eV higher in VASP (32% and 24%), which kept another spin in the first, and probably another electronic state in the second. Two repeats on the metal didn't finish.", "Outside the rates, energies are electronic ones, extrapolated to no smearing, with no zero-point, thermal or entropy terms and no spin–orbit coupling. They hold for this slab and coverage, and the slab's size wasn't varied for this case.", "The face is one ideal slab, without steps, defects or impurities other than any that its description names, and it carries one such molecule in each cell.", "These are calculated steps on ideal slabs, and no forecast of whether or where a film grows, even where the methods agree. A rule that we built on such steps called 22 of 50 published cases of selective deposition rightly (44%), where always saying “no selectivity” gets 25."], "binding": {"value": {"quantity": "adsorption energy, which is negative where it binds. With its sign turned it's the barrier to desorption, if none lies in the way of adsorption", "eV": {"r²SCAN+rVV10": -2.88, "optB88-vdW": -2.45, "rev-vdW-DF2": -2.65, "RPBE": 0.18}}, "relaxed_poses_above_the_lowest_in_r²SCAN+rVV10_eV": "0.00 (it reacted), 0.63 (it reacted), 0.69, 0.76, 0.78, 2.25, 2.55. These are the relaxations' own energies, before any search for a lower magnetic state.", "held_by": "8 bonds between its C and the face's Co, 4 bonds between its Mo and the face's Co and 4 bonds between its O and the face's Co", "shortest_distances_Å": {"its C to the face's Co": 1.83, "its Mo to the face's Co": 2.62, "its O to the face's Co": 2.08}, "its_most_stretched_bond": "Mo–C, by 11%", "states": {"the surface alone": {"bonded_neighbours_Å": {"Co50": "9 Co at 2.39 to 2.46", "Co55": "9 Co at 2.39 to 2.46"}, "bader_charges_e": {"Co50": -0.02, "Co55": -0.02}, "moments_muB": {"cell": 114.57, "Co50": 1.8, "Co55": 1.8}, "work_function_eV": 5.11, "d_band_centres_from_the_fermi_level_eV": {"Co50": -1.72, "Co55": -1.72}, "cell's_moment_by_method_muB": {"r²SCAN+rVV10": 114.6, "rev-vdW-DF2": 106.6, "optB88-vdW": 106.2, "RPBE": 107.5}, "dipole_e_Å": 0.02}, "the free molecule": {"bonded_neighbours_Å": {"Mo65": "9 C at 1.97 to 2.45", "C83": "O84 1.15, Mo65 1.97", "C85": "O86 1.15, Mo65 1.98"}, "bader_charges_e": {"Mo65": 1.34, "C83": 0.84, "C85": 0.86}, "homo_lumo_gap_eV": {"r²SCAN+rVV10": 2.43}}, "the bound molecule": {"bonded_neighbours_Å": {"Co50": "C83 1.93, 9 Co at 2.37 to 2.55, Mo65 3.07", "Co55": "C85 1.83, 9 Co at 2.36 to 2.58, Mo65 2.65", "Mo65": "9 C at 2.06 to 2.45, Co51 2.62, Co55 2.65, Co56 2.99, Co50 3.07", "C83": "O84 1.24, Co50 1.93, Co51 2.04, Co62 2.10, Mo65 2.20", "C85": "O86 1.26, Co55 1.83, Co60 2.21, Mo65 2.06"}, "bader_charges_e": {"Co50": 0.1, "Co55": -0.01, "Mo65": 1.31, "C83": 0.27, "C85": 0.27, "sum over the atoms from the gas": -1.56}, "moments_muB": {"cell": 113.71, "Co50": 1.54, "Co55": 1.3, "Mo65": 0.09, "C83": -0.1, "C85": -0.08}, "work_function_eV": 3.58, "dipole_e_Å": 0.73}}, "vibrations": {"method": "r²SCAN+rVV10, harmonic, with imaginary wavenumbers written as negative", "moving_atoms": "C10H8MoO3", "zero_point_energy_less_the_reactants_eV": -0.07, "wavenumbers_per_cm": [3177, 3166, 3160, 3147, 3146, 3133, 3114, 2999, 1559, 1534, 1487, 1474, 1464, 1451, 1424, 1422, 1378, 1375, 1321, 1260, 1247, 1222, 1193, 1099, 1018, 1010, 985, 959, 950, 939, 905, 884, 854, 826, 803, 696, 604, 595, 509, 472, 454, 435, 424, 403, 395, 385, 362, 359, 328, 323, 314, 304, 288, 285, 242, 239, 209, 177, 156, 142, 135, 129, 107, 74, 59, 47]}, "positions_Å": "Co50 0.02 2.89 12.16; Co51 -1.31 4.99 12.16; Co52 -2.50 7.15 12.03; Co55 1.23 4.91 11.94; Co56 0.00 7.08 12.19; Co59 3.75 4.98 12.05; Co60 2.50 7.15 12.05; Co62 -2.52 2.81 12.04; Mo65 0.13 5.02 14.35; C66 2.14 5.35 16.52; C67 1.23 6.44 16.02; C68 -0.14 6.45 16.18; C69 -0.97 5.31 16.40; C70 -0.60 3.95 16.31; C71 0.65 3.38 15.93; C72 1.84 4.08 15.78; H73 3.17 5.64 16.33; H74 2.02 5.21 17.60; H75 1.69 7.36 15.66; H76 -0.67 7.38 16.01; H77 -2.03 5.50 16.50; H78 -1.43 3.25 16.34; H79 0.61 2.35 15.60; H80 2.67 3.55 15.30; C81 -1.27 6.48 13.60; O82 -2.23 7.07 14.12; C83 -1.20 3.48 13.53; O84 -2.16 2.91 14.08; C85 1.91 5.59 13.49; O86 3.07 6.00 13.78"}, "reactions": [{"sort": "scission of its Mo–CO bond", "equation": "Mo(cht)(CO)₃ → Mo(cht)(CO)₂* + CO*", "reacting_bonds": {"where_the_path's_search_began": "over one Co atom", "bonds_to_break": ["Mo65–C83"], "pairs_that_the_search_drew_together": ["Mo65–Co51", "C83–Co51"]}, "outcome": "One saddle was found on the path. The product has a lower form, which a learned potential found and DFT relaxed, and the way to it wasn't calculated. The reaction energy is that form's.", "values": [{"quantity": "barrier, from the bound molecule to the highest saddle", "eV": {"r²SCAN+rVV10": 0.16, "optB88-vdW": 0.19, "rev-vdW-DF2": 0.22, "RPBE": 0.14}, "agreement": "The slab's 3 methods with dispersion span 0.06 eV, or 38% of r²SCAN+rVV10's value."}, {"quantity": "energy of the highest saddle, from the reactants apart", "eV": {"r²SCAN+rVV10": -2.72, "optB88-vdW": -2.26, "rev-vdW-DF2": -2.43, "RPBE": 0.32}}, {"quantity": "reaction energy with all the products on the surface, from the reactants apart", "eV": {"r²SCAN+rVV10": -3.46, "optB88-vdW": -3.2, "rev-vdW-DF2": -3.26, "RPBE": -0.8}}], "notes": ["In the potential, 3 of the 9 paths that were found reached the product with no saddle."], "states": [{"state": "the path's start", "is": "a minimum", "energy_eV": -2.88, "lengths_Å": {"Mo65–C83": 2.2, "Mo65–Co51": 2.62, "C83–Co51": 2.04}, "bonded_neighbours_Å": {"Co51": "C83 2.04, C81 2.06, 9 Co at 2.42 to 2.55, Mo65 2.62", "Mo65": "9 C at 2.06 to 2.45, Co51 2.62, Co55 2.65, Co56 2.99, Co50 3.07", "C83": "O84 1.24, Co50 1.93, Co51 2.04, Co62 2.10, Mo65 2.20"}, "bader_charges_e": {"Co51": 0.16, "Mo65": 1.31, "C83": 0.27, "sum over the atoms from the gas": -1.56}, "moments_muB": {"cell": 113.71, "Co51": 1.4, "Mo65": 0.09, "C83": -0.1}, "work_function_eV": 3.58, "dipole_e_Å": 0.73, "other_bonds_since_the_reactants": "Co50–Mo65, Co50–C83, Co51–C81, Co52–C81, Co52–O82, Co55–Mo65, Co55–C85, Co56–Mo65 and 6 more formed"}, {"state": "the saddle", "is": "a saddle", "energy_eV": -2.72, "lengths_Å": {"Mo65–C83": 2.63, "Mo65–Co51": 2.66, "C83–Co51": 2.58}, "imaginary_wavenumber_per_cm": 127, "bonded_neighbours_Å": {"Co51": "C81 2.00, 9 Co at 2.44 to 2.53, Mo65 2.66", "Mo65": "9 C at 2.04 to 2.63, Co55 2.62, Co51 2.66, Co56 2.98, Co50 3.03", "C83": "O84 1.20, Co50 1.78, Co62 2.11, Mo65 2.63"}, "bader_charges_e": {"Co51": 0.12, "Mo65": 1.26, "C83": 0.5, "sum over the atoms from the gas": -1.45}, "moments_muB": {"cell": 113.87, "Co51": 1.58, "Mo65": 0.11, "C83": -0.08}, "work_function_eV": 3.63, "dipole_e_Å": 0.71, "other_bonds_since_the_reactants": "Co50–Mo65, Co50–C83, Co51–C81, Co52–C81, Co52–O82, Co55–Mo65, Co55–C85, Co56–Mo65 and 5 more formed"}, {"state": "the path's end", "is": "a minimum", "energy_eV": -3.11, "lengths_Å": {"Mo65–C83": 3.62, "Mo65–Co51": 2.65, "C83–Co51": 3.3}, "bonded_neighbours_Å": {"Co51": "C81 2.06, 9 Co at 2.43 to 2.52, Mo65 2.65", "Mo65": "8 C at 2.02 to 2.42, Co55 2.56, Co51 2.65, Co56 2.89, Co50 3.10", "C83": "O84 1.19, Co61 1.94, Co50 1.95, Co62 1.99"}, "bader_charges_e": {"Co51": 0.05, "Mo65": 1.23, "C83": 0.53, "sum over the atoms from the gas": -1.44}, "moments_muB": {"cell": 113.76, "Co51": 1.64, "Mo65": 0.13, "C83": -0.09}, "work_function_eV": 3.87, "dipole_e_Å": 0.6, "other_bonds_since_the_reactants": "Co50–Mo65, Co50–C83, Co51–C81, Co52–C81, Co52–O82, Co55–Mo65, Co55–C85, Co56–Mo65 and 6 more formed"}, {"state": "the settled product", "bonded_neighbours_Å": {"Co51": "C81 1.91, 9 Co at 2.41 to 2.52, Mo65 2.53", "Mo65": "8 C at 2.06 to 2.41, Co51 2.53, Co55 2.56, Co50 2.74", "C83": "O84 1.16, Co57 1.73"}, "bader_charges_e": {"Co51": -0.03, "Mo65": 1.21, "C83": 0.86}, "moments_muB": {"cell": 113.62, "Co51": 1.36, "Mo65": 0.06, "C83": -0.07}, "work_function_eV": 3.94, "dipole_e_Å": 0.56}], "vibrations_at_its_top": {"method": "r²SCAN+rVV10, harmonic, with imaginary wavenumbers written as negative", "moving_atoms": "C10H8MoO3", "zero_point_energy_less_the_reactants_eV": -0.07, "wavenumbers_per_cm": [3191, 3163, 3156, 3149, 3146, 3134, 3116, 3001, 1685, 1555, 1534, 1489, 1475, 1464, 1450, 1422, 1377, 1366, 1318, 1261, 1243, 1219, 1193, 1098, 1018, 1011, 981, 961, 949, 940, 914, 884, 854, 841, 800, 700, 596, 593, 512, 474, 443, 440, 423, 417, 409, 371, 361, 344, 319, 310, 301, 292, 272, 243, 219, 207, 186, 177, 141, 130, 121, 105, 68, 59, 44, -126]}, "positions_Å": {"the saddle": "Co50 0.01 2.88 12.22; Co51 -1.29 4.98 12.11; Co52 -2.50 7.14 12.04; Co55 1.23 4.91 11.95; Co56 -0.01 7.08 12.18; Co59 3.75 4.98 12.05; Co60 2.49 7.16 12.04; Co62 -2.53 2.83 12.00; Mo65 0.16 5.03 14.34; C66 2.16 5.50 16.48; C67 1.19 6.50 15.88; C68 -0.18 6.47 16.11; C69 -0.94 5.31 16.40; C70 -0.51 3.96 16.35; C71 0.76 3.44 15.98; C72 1.93 4.17 15.81; H73 3.17 5.83 16.29; H74 2.02 5.42 17.56; H75 1.61 7.43 15.51; H76 -0.75 7.37 15.93; H77 -2.00 5.45 16.52; H78 -1.31 3.23 16.43; H79 0.76 2.39 15.68; H80 2.77 3.67 15.35; C81 -1.36 6.29 13.62; O82 -2.32 6.91 14.10; C83 -1.13 2.87 13.58; O84 -1.98 2.50 14.35; C85 1.91 5.65 13.49; O86 3.08 6.04 13.76", "the settled product": "Co51 -1.27 4.96 12.08; Co52 -2.49 7.14 12.07; Co55 1.26 4.97 12.06; Co57 1.22 9.27 12.10; Co60 2.50 7.11 12.07; Mo65 -0.02 4.45 14.23; C66 1.49 4.68 16.70; C67 0.24 5.44 16.35; C68 -1.03 4.86 16.30; C69 -1.34 3.53 15.93; C70 -0.47 2.52 15.46; C71 0.94 2.58 15.31; C72 1.77 3.65 15.63; H73 2.33 5.37 16.72; H74 1.42 4.22 17.69; H75 0.27 6.52 16.45; H76 -1.88 5.53 16.36; H77 -2.40 3.29 15.85; H78 -0.95 1.62 15.09; H79 1.37 1.77 14.72; H80 2.78 3.59 15.25; C81 -1.51 5.81 13.77; O82 -2.26 6.68 14.16; C83 1.27 9.40 13.83; O84 1.31 9.50 14.98; C85 1.57 5.69 13.81; O86 2.41 6.48 14.20"}}, {"sort": "scission of one of its C–H bonds", "equation": "Mo(cht)(CO)₃ → C₁₀H₇MoO₃* + H*, by C–H scission", "reacting_bonds": {"where_the_path's_search_began": "at a C bonded to two C, one H and one Mo, over one Co atom", "bonds_to_break": ["C68–H76"], "pairs_that_the_search_drew_together": ["H76–Co50", "C68–Co50"]}, "outcome": "Two saddles were found on the path.", "doubts": ["Some of these results are doubtful; see the notes after them."], "values": [{"quantity": "barrier, from the bound molecule to the highest saddle", "eV": {"r²SCAN+rVV10": 1.05, "optB88-vdW": 1.05, "rev-vdW-DF2": 0.96, "RPBE": 1.49}, "agreement": "The slab's 3 methods with dispersion span 0.09 eV, or 9% of r²SCAN+rVV10's value."}, {"quantity": "energy of the highest saddle, from the reactants apart", "eV": {"r²SCAN+rVV10": -1.83, "optB88-vdW": -1.4, "rev-vdW-DF2": -1.69, "RPBE": 1.67}}, {"quantity": "reaction energy with all the products on the surface, from the reactants apart", "eV": {"r²SCAN+rVV10": -2.38, "optB88-vdW": -2.12, "rev-vdW-DF2": -2.36, "RPBE": 0.97}}], "notes": ["Where two minima follow each other on the path, the saddle between them wasn't located. They can differ in conformation or in bonding.", "In the potential, 9 of the 25 paths that were found reached the product with no saddle."], "states": [{"state": "saddle 2", "is": "a saddle", "energy_eV": -1.83, "lengths_Å": {"C68–H76": 1.63, "H76–Co50": 1.56, "C68–Co50": 1.99}, "imaginary_wavenumber_per_cm": 974, "bonded_neighbours_Å": {"Co50": "H76 1.56, C68 1.99, 9 Co at 2.40 to 2.55", "C68": "C69 1.46, C67 1.46, Co50 1.99, Co55 2.07, Co54 2.30", "H76": "Co50 1.56"}, "bader_charges_e": {"Co50": 0.08, "C68": -0.35, "H76": -0.12, "sum over the atoms from the gas": -2.06}, "moments_muB": {"cell": 114.12, "Co50": 1.37, "C68": -0.05, "H76": -0.01}, "work_function_eV": 4.24, "dipole_e_Å": 0.42, "other_bonds_since_the_reactants": "Co49–C81, Co52–C81, Co53–Mo65, Co53–C81, Co53–C83, Co54–Mo65, Co54–C68, Co54–C69 and 9 more formed, and Mo65–C67, Mo65–C68, Mo65–C71, Mo65–C72, Mo65–C81 and Mo65–C83 parted"}, {"state": "the path's end", "is": "a minimum", "energy_eV": -2.38, "lengths_Å": {"C68–H76": 2.88, "H76–Co50": 1.71, "C68–Co50": 2.01}, "bonded_neighbours_Å": {"Co50": "H76 1.71, C68 2.01, 9 Co at 2.42 to 2.58", "C68": "C69 1.45, C67 1.46, Co55 2.00, Co50 2.01, Co54 2.22", "H76": "Co50 1.71, Co61 1.73, Co62 1.75"}, "bader_charges_e": {"Co50": 0.2, "C68": -0.41, "H76": -0.33, "sum over the atoms from the gas": -2.2}, "moments_muB": {"cell": 113.99, "Co50": 1.51, "C68": -0.06, "H76": -0.01}, "work_function_eV": 4.32, "dipole_e_Å": 0.39, "other_bonds_since_the_reactants": "Co49–C81, Co52–C81, Co53–Mo65, Co53–C81, Co53–C83, Co54–Mo65, Co54–C68, Co54–C69 and 11 more formed, and Mo65–C67, Mo65–C68, Mo65–C71, Mo65–C72, Mo65–C81 and Mo65–C83 parted"}], "notes_on_the_results": {"doubts": ["By the path's start, Co49–Mo65, Co49–C81, Co52–C81, Co53–Mo65, Co53–C83, Co54–Mo65, Co56–C83, Co57–C83 and 3 more formed, and Mo65–C81 and Mo65–C83 parted too. The energies include that.", "By intermediate 1, Co53–C81 and Co58–Mo65 formed too. The energies include that.", "Another proposed path, which might be lower, came to nothing in DFT. It reacted in another way first.", "In saddle 2 the molecule comes within 2.4 Å of its periodic image, so the values are those of a crowded layer."]}}], "other_sorts_that_were_searched": [{"sort": "scission of its Mo–cht bond", "equation": "Mo(cht)(CO)₃ → Mo(CO)₃* + cht*", "outcome": "The potential ranked it behind those above, so DFT didn't follow it."}], "rates": {"about": "Rates are by transition-state theory, from each named method's energies on r²SCAN+rVV10's structures, with a value for each temperature. The spread is the range of the methods' logarithms. rev-vdW-DF2 and optB88-vdW are close kin, so their agreement shows little. Gases are ideal, with their translation, rigid rotation, symmetry number and spin. Calculated vibrations are r²SCAN+rVV10's harmonic ones, of the whole molecule and of the surface's light atoms that it engages. A small imaginary one counts as real, and any under 50 cm⁻¹ is raised to that. Estimated vibrations come from a rule of ours, which turns a gas's rigid motions into soft vibrations and is fitted to calculated ones, so their prefactors are only typical ones. On 919 calculated states, most of them outside that fit, it misses the free energy's thermal part by 12% on average (about 13-fold in a rate at 280 °C), and by far more with bulky ligands, so it's shifted to match a like calculated state where there is one. Every site is taken to cover 0.2 nm², to match the calculated one, to ignore its neighbours and to trap each molecule that strikes it while it's empty. Desorption follows from that by detailed balance. “At once” marks a constant over kT/h, about 10¹³ s⁻¹, where this theory fails and no spread is given. A reaction's rate is how fast an unreacted site is converted for good, if that were its only reaction. A product can fall back until its by-product leaves, or until a further step uses it up, which is assumed to take a second. Only the time that a site spends unreacted is counted, so a rate can exceed that step's. An H atom that splits off an arriving molecule on a metal is assumed not to return. The rate includes the wait for a molecule, so it can't exceed the collisions, and methods that all reach that limit may still differ on the barrier. Tunnelling, other conformers and a weakly bound molecule's free gliding are left out, so the spread isn't the whole error. These are single steps on an ideal face, and not rates of growth.", "celsius": [150, 250, 350, 450], "gas_pressure_Pa": 10, "log10_collisions_with_a_site_per_second": [4.2, 4.1, 4.1, 4.1], "the_whole_molecule": {"vibrations": "calculated", "entropy_of_adsorption_J_per_mol_K_at_250_C_and_1_bar": -244, "desorption": {"log10_prefactor_per_second_at_250_C": 20.7, "arrhenius_activation_energy_eV_at_250_C": {"r²SCAN+rVV10": 2.87, "rev-vdW-DF2": 2.64, "optB88-vdW": 2.45}, "log10_rate_constant_per_second": {"r²SCAN+rVV10": [-13.6, -7.0, -2.6, 0.6], "rev-vdW-DF2": [-10.8, -4.8, -0.7, 2.2], "optB88-vdW": [-8.5, -2.9, 0.9, 3.6], "spread": [5.1, 4.1, 3.5, 3.0]}}, "log10_share_of_sites_taken_if_it_did_not_react": {"r²SCAN+rVV10": [0.0, 0.0, 0.0, 0.0], "rev-vdW-DF2": [0.0, 0.0, 0.0, 0.0], "optB88-vdW": [0.0, 0.0, 0.0, -0.1], "spread": [0.0, 0.0, 0.0, 0.1]}}, "reactions": [{"equation": "Mo(cht)(CO)₃ → Mo(cht)(CO)₂* + CO*", "vibrations": "calculated", "over_its_transition_state_from_the_bound_molecule": {"log10_prefactor_per_second_at_250_C": 13.1, "arrhenius_activation_energy_eV_at_250_C": {"r²SCAN+rVV10": 0.17, "rev-vdW-DF2": 0.23, "optB88-vdW": 0.2}, "log10_rate_constant_per_second": {"r²SCAN+rVV10": [11.0, 11.4, 11.7, 11.9], "rev-vdW-DF2": [10.3, 10.8, 11.2, 11.5], "optB88-vdW": [10.6, 11.1, 11.4, 11.6], "spread": [0.7, 0.6, 0.5, 0.4]}}, "log10_reverse_rate_constant_per_second": {"r²SCAN+rVV10": [2.7, 4.4, 5.5, 6.3], "rev-vdW-DF2": [1.7, 3.5, 4.8, 5.7], "optB88-vdW": [0.4, 2.5, 3.9, 4.9], "spread": [2.3, 1.9, 1.6, 1.4]}, "log10_chance_that_a_colliding_molecule_reacts_before_it_leaves": {"r²SCAN+rVV10": [0.0, 0.0, 0.0, 0.0], "rev-vdW-DF2": [0.0, 0.0, 0.0, 0.0], "optB88-vdW": [0.0, 0.0, 0.0, 0.0], "spread": [0.0, 0.0, 0.0, 0.0]}, "log10_rate_per_site_per_second_if_it_were_the_only_reaction": {"r²SCAN+rVV10": [4.2, 4.1, 4.1, 4.1], "rev-vdW-DF2": [4.2, 4.1, 4.1, 4.1], "optB88-vdW": [4.2, 4.1, 4.1, 4.1], "spread": [0.0, 0.0, 0.0, 0.0]}}, {"equation": "Mo(cht)(CO)₃ → C₁₀H₇MoO₃* + H*, by C–H scission", "note": "By r²SCAN+rVV10 at 150 °C its H could return within a second, so its rate holds only if that H is carried off.", "vibrations": "calculated and estimated", "over_its_transition_state_from_the_bound_molecule": {"log10_prefactor_per_second_at_250_C": 13.1, "arrhenius_activation_energy_eV_at_250_C": {"r²SCAN+rVV10": 1.0, "rev-vdW-DF2": 0.92, "optB88-vdW": 1.01}, "log10_rate_constant_per_second": {"r²SCAN+rVV10": [1.1, 3.4, 4.9, 6.1], "rev-vdW-DF2": [2.1, 4.2, 5.6, 6.7], "optB88-vdW": [1.0, 3.3, 4.9, 6.0], "spread": [1.1, 0.9, 0.7, 0.7]}}, "log10_reverse_rate_constant_per_second": {"r²SCAN+rVV10": [5.2, 6.4, 7.2, 7.7], "rev-vdW-DF2": [3.7, 5.2, 6.1, 6.9], "optB88-vdW": [3.2, 4.7, 5.8, 6.6], "spread": [2.0, 1.7, 1.4, 1.1]}, "log10_chance_that_a_colliding_molecule_reacts_before_it_leaves": {"r²SCAN+rVV10": [0.0, 0.0, 0.0, 0.0], "rev-vdW-DF2": [0.0, 0.0, 0.0, 0.0], "optB88-vdW": [0.0, 0.0, 0.0, 0.0], "spread": [0.0, 0.0, 0.0, 0.0]}, "log10_rate_per_site_per_second_if_it_were_the_only_reaction": {"r²SCAN+rVV10": [1.1, 3.3, 4.0, 4.1], "rev-vdW-DF2": [2.1, 3.9, 4.1, 4.1], "optB88-vdW": [1.0, 3.3, 4.0, 4.1], "spread": [1.1, 0.6, 0.1, 0.0]}}]}, "run_times": ["placing of the adsorbate's starts, by geometry alone: 6 s on 4 vCPUs (Intel Xeon).", "relaxations with a learned potential, and not DFT, 2 runs (86 atoms): 1 to 32 s each on one shared H100.", "anneals by molecular dynamics, and relaxations with a learned potential, and not DFT, 4 runs (86 atoms): 22 to 88 s each on one shared H100.", "search for poses with the learned potential PET-MAD-S 1.6.0 and D3 (86 atoms): 762 s on 16 vCPUs (Intel Xeon).", "search for poses with the learned potential PET-OMat-S 1.0.0 and D3 (86 atoms): 584 s on 16 vCPUs (AMD EPYC).", "r²SCAN+rVV10 relaxation in our DFT code, with the learned potential PET-OMat choosing the steps (64 atoms): 380 s on 16 vCPUs (AMD EPYC).", "r²SCAN+rVV10 single point in our DFT code, with a search for lower electronic states, 20 runs (64 to 86 atoms): 351 to 2,371 s each on 16 vCPUs (AMD EPYC, Intel Xeon).", "r²SCAN+rVV10 relaxation of a molecule in our DFT code, with the learned potential PET-MAD choosing the steps (22 atoms): 38 s on 16 vCPUs (AMD EPYC).", "r²SCAN+rVV10 single point of a molecule in our DFT code, with a search for lower electronic states (22 atoms): 77 s on 16 vCPUs (AMD EPYC).", "r²SCAN+rVV10 relaxation in our DFT code, with the learned potential PET-MAD choosing the steps, 10 runs (86 atoms): 728 to 2,057 s each on 16 vCPUs (AMD EPYC, Intel Xeon).", "search for the step's paths with the learned potential PET-MAD and D3(BJ), 3 runs (86 atoms): 2,605 to 6,571 s each on 32 vCPUs (AMD EPYC).", "r²SCAN+rVV10 search for saddles and their ends in our DFT code, with the learned potential PET-MAD choosing the steps, 3 runs (86 atoms): 33,952 to 38,648 s each on 32 vCPUs (AMD EPYC, Intel Xeon).", "rev-vdW-DF2 single point of a molecule in our DFT code, with a search for lower electronic states (22 atoms): 23 s on 16 vCPUs (AMD EPYC).", "optB88-vdW single point of a molecule in our DFT code, with a search for lower electronic states (22 atoms): 21 s on 16 vCPUs (AMD EPYC).", "RPBE single point of a molecule in our DFT code, with a search for lower electronic states (22 atoms): 19 s on 16 vCPUs (AMD EPYC).", "rev-vdW-DF2 single point in our DFT code, with a search for lower electronic states, 2 runs (64 to 86 atoms): 185 to 323 s each on 16 vCPUs (AMD EPYC, Intel Xeon).", "optB88-vdW single point in our DFT code, with a search for lower electronic states, 2 runs (64 to 86 atoms): 155 to 219 s each on 16 vCPUs (AMD EPYC).", "RPBE single point in our DFT code, with a search for lower electronic states, 2 runs (64 to 86 atoms): 143 to 526 s each on 16 vCPUs (AMD EPYC, Intel Xeon).", "rev-vdW-DF2 single points on 5 structures in our DFT code, with a search for lower electronic states (86 atoms): 1,539 s on 16 vCPUs (Intel Xeon).", "optB88-vdW single points on 5 structures in our DFT code, with a search for lower electronic states (86 atoms): 1,288 s on 16 vCPUs (AMD EPYC).", "RPBE single points on 5 structures in our DFT code, with a search for lower electronic states (86 atoms): 3,167 s on 16 vCPUs (Intel Xeon).", "r²SCAN+rVV10 search for saddles and their ends in our DFT code, with the learned potential PET-MAD choosing the steps, 2 runs (86 atoms): 24,508 to 25,234 s each on 16 vCPUs (Intel Xeon).", "rev-vdW-DF2 single points on 4 structures in our DFT code, with a search for lower electronic states (86 atoms): 3,491 s on 16 vCPUs (Intel Xeon).", "optB88-vdW single points on 4 structures in our DFT code, with a search for lower electronic states (86 atoms): 1,100 s on 16 vCPUs (AMD EPYC).", "RPBE single points on 4 structures in our DFT code, with a search for lower electronic states (86 atoms): 936 s on 16 vCPUs (AMD EPYC).", "rev-vdW-DF2 single points on 3 structures in our DFT code, with a search for lower electronic states (86 atoms): 2,724 s on 16 vCPUs (Intel Xeon).", "optB88-vdW single points on 3 structures in our DFT code, with a search for lower electronic states (86 atoms): 1,007 s on 16 vCPUs (Intel Xeon).", "RPBE single points on 3 structures in our DFT code, with a search for lower electronic states (86 atoms): 2,121 s on 16 vCPUs (Intel Xeon).", "r²SCAN+rVV10 force constants by finite differences in our DFT code, 16 runs (22 to 86 atoms): 824 to 10,244 s each on 16 vCPUs (AMD EPYC, Intel Xeon)."]}